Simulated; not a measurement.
{"formula": "C14H13CoNO7", "space_group": "P-1", "property": "orbital make-up of the electronic states", "method": {"name": "r²SCAN+rVV10, with Löwdin's projections of the states", "program": "our DFT code", "known_error": "In our tests on 61 crystals, our DFT code and VASP agreed within 0.05 eV on a centre and 1 point on a share nine times in ten, but another choice of orbitals often changes a share by 10 to 60% of itself, and typically moves a centre by 0.1 eV, or by 0.3 for an early metal's d and 0.7 for a metal's p."}, "notes": ["Our DFT code projects the states on free atoms' orbitals, made orthogonal by Löwdin's method, and our own script averages over energy, so counts and shares are approximate.", "A shell's centre is the mean energy of the middle 80% of its filled states, over all its element's atoms, and its marks are the means around their 10% and 90% points. Its count includes its share of the bonds, so a formally empty shell has one too.", "Energies are from the valence-band top, and states are counted down to −12 eV. A shell may have gaps between its marks, so its centre is a mean and needn't be a level. Weight in a distant band can pull a mark far out, and the centre too.", "The shares of the highest filled and the lowest empty state are means over any states that are degenerate with them. Those within 0.3 eV can differ, since a flatter band nearby can outweigh that state.", "The rest of the states lies in shells that aren't named, such as most elements' outer s, or in no orbital, as between the atoms. Most metals' empty p shells aren't projected on, so their neighbours' counts and shares take in part of that weight.", "The remaining notes are on the crystal's structure and ground state.", "Without a U, the gap in r²SCAN+rVV10 of a compound with moments on an open d shell can be several times too narrow.", "r²SCAN+rVV10 can choose the wrong magnetic order, or give one to a crystal that really has none."], "caution": "Some of these results are doubtful; see the notes after them.", "values": {"filled_shells": {"N 2p": {"electrons_per_atom": 2.7, "centre_eV": -6.67, "lower_mark_eV": -9.9, "upper_mark_eV": -2.7}, "H 1s": {"electrons_per_atom": 0.6, "centre_eV": -7.4, "lower_mark_eV": -10.6, "upper_mark_eV": -4.5}, "Co 3d": {"electrons_per_atom": 7.2, "centre_eV": -1.86, "lower_mark_eV": -5.1, "upper_mark_eV": -0.1}, "C 2p": {"electrons_per_atom": 2.5, "centre_eV": -6.21, "lower_mark_eV": -10.1, "upper_mark_eV": -2.4}, "O 2p": {"electrons_per_atom": 4.8, "centre_eV": -5.08, "lower_mark_eV": -9.1, "upper_mark_eV": -2.2}}, "shares_within_0.3_eV_of_the_valence_band_top_percent": {"Co 3d": 89, "O 2p": 7, "C 2p": 2, "the rest": 1}, "shares_within_0.3_eV_of_the_conduction_band_bottom_percent": {"C 2p": 72, "N 2p": 10, "O 2p": 8, "Co 3d": 5, "H 1s": 1, "the rest": 4}, "shares_of_the_highest_filled_state_percent": {"Co 3d": 87, "O 2p": 9, "C 2p": 3, "N 2p": 1, "the rest": 1}, "shares_of_the_lowest_empty_state_percent": {"C 2p": 70, "N 2p": 11, "O 2p": 8, "Co 3d": 7, "H 1s": 1, "the rest": 4}, "other_spins_edge_below_the_valence_band_top_eV": 0.84, "other_spins_edge_above_the_conduction_band_bottom_eV": 0.03, "top_and_bottom_have_opposite_spins": false}, "structure": {"cell": {"a": 4.633, "b": 9.687, "c": 14.812, "alpha": 100.91, "beta": 92.53, "gamma": 95.93}, "sites": [["N", "2i", 0.1142, 0.2894, 0.2683], ["H", "2i", 0.0733, 0.1313, 0.5241], ["H", "2i", 0.0509, 0.4031, 0.6121], ["H", "2i", 0.2137, 0.9329, 0.4307], ["H", "2i", 0.1924, 0.9215, 0.885], ["H", "2i", 0.2592, 0.4968, 0.2643], ["H", "2i", 0.2521, 0.3664, 0.9033], ["H", "2i", 0.3152, 0.7332, 0.3206], ["H", "2i", 0.3519, 0.1365, 0.1994], ["H", "2i", 0.3839, 0.5753, 0.5454], ["H", "2i", 0.4199, 0.9357, 0.0428], ["H", "2i", 0.4688, 0.3925, 0.0632], ["H", "2i", 0.4988, 0.3146, 0.2032], ["H", "2i", 0.5125, 0.7324, 0.4105], ["Co", "2i", 0.2366, 0.1184, 0.6948], ["C", "2i", 0.0557, 0.8119, 0.695], ["C", "2i", 0.1145, 0.4302, 0.2975], ["C", "2i", 0.0557, 0.5163, 0.6343], ["C", "2i", 0.0958, 0.7876, 0.079], ["C", "2i", 0.1009, 0.8546, 0.9302], ["C", "2i", 0.1516, 0.2375, 0.0995], ["C", "2i", 0.1525, 0.3068, 0.951], ["C", "2i", 0.2244, 0.8092, 0.1754], ["C", "2i", 0.2248, 0.8649, 0.0182], ["C", "2i", 0.2723, 0.3208, 0.0403], ["C", "2i", 0.2449, 0.7569, 0.6262], ["C", "2i", 0.2382, 0.6124, 0.5976], ["C", "2i", 0.2994, 0.2415, 0.1926], ["C", "2i", 0.4564, 0.8505, 0.585], ["O", "2i", 0.0353, 0.8662, 0.4205], ["O", "2i", 0.0287, 0.9388, 0.7263], ["O", "2i", 0.0691, 0.7653, 0.2356], ["O", "2i", 0.3735, 0.2085, 0.4699], ["O", "2i", 0.4814, 0.8681, 0.1913], ["O", "2i", 0.4614, 0.984, 0.6061], ["O", "2i", 0.508, 0.7144, 0.3431]], "relaxed_in": "r²SCAN+rVV10", "starting_structure": "a measured one from the Crystallography Open Database"}, "ground_state": {"method": "r²SCAN+rVV10", "program": "our DFT code", "energy_above_hull_meV_per_atom": 160, "magnetic_order": "ferromagnetic", "kind_of_order_is_decided_in_this_method": false}, "notes_on_the_results": {"notes": ["What a shell has below the lowest energy that is counted, as in the 2s bands of N, O and F, is left out, so its count can be short. That limit may run through a band here, so the marks and centres of H 1s and C 2p may depend on it.", "The remaining notes are on the crystal's structure and ground state.", "The magnetic order is undecided, since the lowest states are too close to rank with confidence."]}, "run_times": {"this_property": ["Our DFT code, r²SCAN+rVV10 single point with density of states (72 atoms, 54 k-points, 288-point k-mesh for the density of states, spin-polarised): 9.2 min on 32 vCPUs (AMD EPYC)."]}}